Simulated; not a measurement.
{"formula": "NaCa2Si3O8(OH)", "space_group": "P-1", "property": "point defect", "of": {"defect": "interstitial O"}, "method": {"name": "r²SCAN supercell at one k-point, searched from several starting structures in PBEsol, relaxed in VASP, given its energies by single points in our DFT code, corrected for its size, and set against HSE06's band edges", "program": "VASP 6.6.1 for the supercells' structures, with our DFT code for their energies, our DFT code for the band edges and the permittivity, and pydefect 0.10.1 for the correction", "known_error": "This sort of defect wasn't checked systematically, but donors' levels deeper than 0.1 eV were 0.4 eV from measured ones on average, and anion vacancies' 0.6 eV; formation energies were 0.5 eV off for Schottky and Frenkel pairs, nearly all in halides, and a like calculation of neutral oxygen vacancies was 0.8 eV off. All those tests but the oxygen vacancies' had VASP's energies for the supercells, and not our DFT code's. The cells weren't relaxed again in our DFT code, which would usually change the energies only slightly. A capture's relaxation and emission peak are more sensitive to that."}, "notes": ["Charges from +2 to −2 were calculated, in a supercell of 96 atoms whose images lie 10.0 Å apart. There, at one mean-value k-point, away from Γ, VASP relaxed 16 defect structures with PBEsol, and then, with r²SCAN, the best at each charge that the defect held. A relaxation stops, often at its first step in the second functional, once it is predicted to gain under 4 meV more in the first or 8 meV in the second, and that gain is counted. One that runs out of steps may have up to 50 meV left. The size correction (after Kumagai and Oba) uses a static permittivity of 5.9 to 8.0 by axis.", "The remaining notes are on the crystal's structure and ground state.", "The gap in r²SCAN is typically 20 to 30% too narrow, by our tests."], "caution": "Some of these results are doubtful; see the notes after them.", "values": {"host_band_gap_eV": 6.76, "stable_charges": [2, 1, 0, -2], "transition_levels": [{"charges": "+2/+1", "above_valence_band_eV": 0.18, "below_conduction_band_eV": 6.58}, {"charges": "+1/0", "above_valence_band_eV": 1.16, "below_conduction_band_eV": 5.6}, {"charges": "0/-2", "above_valence_band_eV": 3.4, "below_conduction_band_eV": 3.36}], "formation_energy_with_fermi_level_at_valence_band_top_eV": {"+2": 1.14, "+1": 1.32, "0": 2.48, "-1": 6.18, "-2": 9.27}, "formation_energy_with_fermi_level_in_mid_gap_eV": 2.48, "growth_for_these_energies": {"favours_the_defect": "most", "chemical_potentials_from_elements_at_0_K_eV": {"O": -1.1}, "in_equilibrium_with": ["O₂ gas at 1000 K and 1 bar"]}, "opposite_growth": {"chemical_potentials_from_elements_at_0_K_eV": {"O": -2.4}, "in_equilibrium_with": ["H₂ gas at 1000 K and 1 bar", "solid CaSiO₃ from the Materials Project", "solid Na₂Si₂O₅ from the Materials Project"], "adds_to_formation_energy_eV": 1.3}, "unpaired_electrons": {"+2": 0, "+1": 1, "0": 0, "-2": 0}, "capture_of_a_carrier": {"charge_before": -1, "captures": "electron", "zero_phonon_line_eV": 3.67, "relaxation_energy_eV": 2.46, "mean_phonon_energy_meV": 89, "huang_rhys_factor": 27.6, "classical_barrier_to_nonradiative_capture_eV": 0.15, "emission_peak_if_radiative_eV": 1.21, "emission_width_at_300_K_eV": 1.14}}, "structure": {"cell": {"a": 7.027, "b": 7.033, "c": 7.971, "alpha": 102.44, "beta": 95.27, "gamma": 90.71}, "sites": [["Na", "2i", 0.1579, 0.2444, 0.4459], ["Ca", "2i", 0.3572, 0.9049, 0.1441], ["Ca", "2i", 0.3588, 0.4159, 0.1528], ["H", "2i", 0.032, 0.1354, 0.1639], ["Si", "2i", 0.1536, 0.5466, 0.784], ["Si", "2i", 0.1637, 0.0989, 0.7797], ["Si", "2i", 0.3552, 0.7645, 0.5486], ["O", "2i", 0.0405, 0.9946, 0.1858], ["O", "2i", 0.0431, 0.3464, 0.1808], ["O", "2i", 0.1137, 0.3085, 0.7346], ["O", "2i", 0.2256, 0.5895, 0.6022], ["O", "2i", 0.2263, 0.9644, 0.5986], ["O", "2i", 0.3224, 0.6038, 0.9388], ["O", "2i", 0.3267, 0.1125, 0.936], ["O", "2i", 0.3746, 0.7132, 0.3458], ["O", "2i", 0.4461, 0.2028, 0.3296]], "relaxed_in": "r²SCAN", "starting_structure": "a measured one from the Crystallography Open Database"}, "ground_state": {"method": "r²SCAN", "program": "our DFT code", "energy_above_hull_meV_per_atom": 0, "magnetic_order": "none"}, "notes_on_the_results": {"notes": ["Aligned by the mean electrostatic potential, HSE06's valence-band top lies 0.81 eV below r²SCAN's, and its conduction-band bottom 0.28 eV above r²SCAN's, whose gap is 5.66 eV with the supercell's settings. Unless it is said below, a deep level stays put while those edges move, so its depth changes by that edge's shift.", "The formation energies and levels are from single points in our DFT code with r²SCAN, at the same k-point, on the structures that VASP relaxed: the perfect cell's and the defect's at charges of +2, +1, 0, −1 and −2. The elements' energies are our DFT code's too, as the chemical potentials are. The structures, the spins, the orbitals that decide which states count and the relaxation that follows a capture are VASP's. So are r²SCAN's own gap and band edges above, and the energy by which the perfect crystal traps a carrier, which therefore compares only roughly with the energies here.", "The level (0/−2) takes more than one electron at once (negative U), and there the charge −1 lies 0.30 eV higher.", "At a charge of −2, it has 2 Si at 1.76 Å and 1 Ca at 2.55 Å. At a charge of 0, it has 1 O at 1.50 Å. At a charge of +1, with one unpaired electron and 85% of the atoms' spin on two O, it has 1 O at 1.37 Å. At a charge of +2, it has 2 O at 1.45 to 1.51 Å, and one H atom has moved 1.1 Å away from it.", "From its element at 0 K, whatever else that would form, it costs 1.10 eV less.", "At a charge of −1 the defect can capture an electron from the conduction-band bottom, which frees 3.67 eV. The atoms then move, and give 2.46 eV to phonons, so the emission peaks at 1.21 eV. Of that relaxation, 0.57 eV is the correction for the cell's size, mostly for the ions' polarisation beyond it. The motion and its forces are only those within the cell. By the forces that set off that motion, the phonons' mean energy is 89 meV, and so the Huang–Rhys factor is 28. That makes the band 1.10 eV wide at half its height in the cold, and 1.14 eV at 300 K. The two states' parabolas cross 0.15 eV up, which is the classical barrier to capture without light. Any error in HSE06's gap passes into these energies. This capture is at the level (−1/−2), 3.09 eV above the valence-band top and 3.67 eV below the conduction-band bottom. That isn't among the levels above, since the state at a charge of −1 misses being stable by 0.30 eV where it comes nearest. In that state, with one unpaired electron and 62% of the atoms' spin on one O, it has 2 Si at 1.94 Å, 2 O at 2.23 Å and 2 Ca at 2.79 Å. Stiff modes rule the phonons' mean energy, so the Huang–Rhys factor is a lower bound. In our tests in GaN, this method's emission peaks were 0.15 to 0.9 eV too low.", "That near the valence-band top, and at so high a charge, (+2/+1) may not lie in the gap at all, given the error of the correction for the cell's size.", "H₂ and O₂ are taken as no richer than at 1000 K and 1 bar, and all else is at 0 K. With the Fermi level less than 2.12 eV below the conduction-band bottom its energy is below zero, so it would form until it had pushed the Fermi level back.", "The level (+2/+1) lies inside r²SCAN's own valence band, and would leave the gap if it moved with that edge to HSE06's. By this method, the last hole at a charge of +2 and +1 is bound hardly more deeply, if at all, than one that traps itself in the perfect crystal, which gains 1.15 eV with its self-interaction avoided. So it may belong or pass to the host, and those charges may not be stable. Each charge's spin was chosen at a k-point that splits degenerate levels, and in PBEsol unless another came close there, so a higher one may be the true one. Only its likeliest places were calculated, so a lower one may have been missed. Only the nearest neighbours are listed, so longer bonds may be left out. HSE06 often makes so wide a gap too narrow, by a few tenths of an eV or, in the widest, by over 2 eV, so levels may lie further from one edge or both than is given, and one just inside the true gap may be missed. The edges' error also passes into the formation energies of charged states, and of those with a shallow or localised carrier."]}, "run_times": {"this_property": ["Our DFT code, r²SCAN single point, 7 runs: from 13 s (32 atoms, 24 k-points) to 95 s (97 atoms, 1 k-point, charged cell) on 4 vCPUs (Intel Xeon), summing to 6.6 min.", "Our DFT code, HSE06 single point with band energies (32 atoms, 18 k-points, bands at 3 k-points): 2.7 min on 16 vCPUs (AMD EPYC).", "Our DFT code, r²SCAN single point with band energies (32 atoms, 48 k-points, bands at 4 k-points): 10 s on 16 vCPUs (AMD EPYC).", "Our DFT code, r²SCAN DFPT Γ-point phonons, permittivity and Born charges with their ground state (32 atoms, 24 k-points, further k-points of its own for the field's response): 69 s on 16 vCPUs (AMD EPYC).", "pydefect, finite-size charge corrections, 18 runs: 2 to 4 s each on 4 vCPUs, summing to 48 s.", "Its runs, timed or not, include those on the perfect crystal, and any on an element, but not those behind its hull of competing phases."]}}